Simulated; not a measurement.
{"material": "amorphous In₂O₃", "defect": "Pd in place of In", "method": "These results are calculated by density functional theory, in the hybrid HSE06 unless a key names another functional. The film is modelled by 6 periodic cells, with no surface, which were chosen from 8 for a low energy and a wide gap. First the learned potential PET-MAD-S 1.6 quenched them from the melt at about 60 K/ps, with springs to keep hot anions from pairing. r²SCAN then aged each by keeping whichever of over 100 local disturbances lowered it, and r²SCAN+rVV10 relaxed it to zero stress. Plain r²SCAN then relaxed its atoms once more. Each site is a random In atom of a cell. The film only relaxes about the defect, and isn't melted or annealed with it, so an impurity that was there during growth may be bonded otherwise. Our plane-wave PAW DFT code relaxed each charge at fixed volume and spin, first in r²SCAN (500 eV) from distorted starts and from the neighbouring charges' structures, and then in HSE06 (450 eV) from the best of those, at the k-point (¼, ¼, ¼), with Γ too for the band edges. Spin–orbit coupling and zero-point motion are left out. Charged cells have Kumagai and Oba's correction, and vertical levels that of Gake et al., both in our own code, with the film's dielectric constants from perturbation theory in r²SCAN, at Γ in one to three of its cells.", "known_error": "In our tests, mostly on vacancies, H and main-group guests in oxides and nitrides, a site's thermodynamic level in HSE06 moved by 0.05 eV in VASP at the same structures (root mean square), by 0.2 in a cell four times as large, and by 0.2 with 60% more starts, which moved a mean of six sites by 0.1. Most hardly moved, and a few by 1 eV or more. Those starts moved HSE06's vertical levels by 0.4 eV, and formation energies in both HSE06 and r²SCAN by 0.2, apart from two sites in Si₃N₄. Where we compared them, HSE06's gaps of such cells lay from about 1.5 eV under measured ones (SiO₂ and AlN) to about 1 over (Nb₂O₅), so whether a level near an edge is in a real film's gap isn't settled.", "check_against_measurements": "In HSE06, eleven vertical levels in amorphous oxides were 0.9 eV from measured absorption, photoemission and detrapping energies (root mean square), which misses our bar of 0.6, though an absorption also has the attraction that these leave out. The error in a change was 1.2 eV, against 2.1 for predicting none. HSE06's thermodynamic levels in two silicate glasses failed against redox potentials in melts: under 80% of pairs were in order, and changes were worse than predicting none. A melt compensates each charge and these cells don't, and the errors follow the defect's charge, by about 1 eV for each unit.", "definitions": "A level is the Fermi level at which two relaxed charges are equal in energy, whatever barrier lies between them. A vertical level keeps the atoms of its first charge, and has no attraction between electron and hole. Each method's edges are its own highest filled and lowest empty levels of the same cell with nothing added. They can be tail states, and they and the film's own traps can lie on the miscoordinated atoms that a fast quench leaves. U is the level at which a charge gains an electron less that at which it loses one. It is given only at sites where every carrier is on or beside the defect, and the spin on the Pd changes in both steps with no bond between anions made or broken, so its mean needn't be the difference of the mean levels. A carrier counts as spread if under about half of it lies in a sphere of 15 atoms' volume. So small a cell can't hold a shallow, hydrogen-like state. A state with no unpaired electron is spin-restricted. Each method has its own state of each charge, which is the lowest that it found, except that one with a spread carrier has to be 0.7 eV lower to count, and one with a carrier trapped elsewhere 0.5 eV. Charges that weren't tried can be lower, as the film itself can trap further carriers. A bond is any contact within 0.45 Å of the covalent radii's sum that no third atom bridges at over 80°. Formation energies have the Fermi level at the method's own valence edge, and exchange atoms with fcc Pd and tetragonal In. They leave out what the glass itself gained, where undoing the defect shows a gain. If the Pd held all the change, its formal valence would be the charge plus 3. An atom's spin or share is that in its Voronoi cell.", "charges_tried": ["+1", "0", "−1", "−2", "−3"], "site": "5 of 6", "place_angstrom": [2.15, 0.8, 6.39], "bonds_of_the_In_that_was_there_in_r2scan": "O at 2.10, O at 2.11, O at 2.15, O at 2.23, O at 2.35, O at 2.36 Å", "the_host_cells_atoms_by_number_of_bonds_in_r2scan": {"In": {"4": 1, "5": 16, "6": 25}, "O": {"3": 18, "4": 45}}, "structure_before_relaxing_made_from_the_r2scan_host": {"lattice_angstrom": [[11.082, 0.088, -0.515], [0.084, 11.219, 0.023], [-0.516, 0.017, 11.372]], "positions_angstrom": {"In1": [3.21, 7.1, 1.6], "In2": [7.76, 7.06, 2.15], "In3": [7.23, 2.77, 7.62], "In4": [1.59, 1.68, 11.07], "In5": [4.67, 5.06, 7.81], "In6": [4.17, 2.0, 8.85], "In7": [0.44, 5.51, 0.31], "In8": [4.69, 6.57, 4.82], "In9": [-0.03, 9.4, 11.03], "In10": [6.62, 4.74, 10.38], "In11": [10.27, 2.87, 4.94], "In12": [2.03, 4.19, 6.14], "In13": [7.79, 0.8, 4.27], "In14": [5.88, 9.59, 2.87], "In15": [7.46, 8.31, 5.59], "In16": [10.37, 0.81, 7.76], "In17": [8.93, 3.39, 1.87], "In18": [9.41, 5.43, 7.63], "In19": [0.04, 0.72, 2.55], "In20": [10.26, 8.63, 7.57], "In21": [7.61, 4.67, 4.9], "In22": [3.17, 10.27, 1.17], "In23": [5.38, -0.2, 6.3], "In24": [1.41, 6.4, 8.99], "In25": [2.42, 9.97, 8.76], "In26": [5.77, 4.24, 2.2], "In27": [1.27, 4.18, 2.99], "In28": [5.88, 1.47, 0.74], "In29": [9.35, 2.78, 10.25], "In30": [10.54, 6.9, 4.77], "In31": [8.58, 10.85, 1.21], "In32": [5.67, 8.15, 8.27], "In33": [0.11, 8.11, 2.44], "In34": [7.49, 10.87, 8.99], "In35": [2.67, 9.39, 4.57], "In36": [10.71, 10.42, 4.84], "In37": [3.27, 1.39, 3.31], "In38": [5.89, 9.52, -0.27], "In39": [2.9, 4.56, 11.06], "In40": [8.24, 7.45, 10.25], "In41": [4.92, 3.01, 5.35], "O42": [6.7, 10.21, 4.72], "O43": [1.82, 8.74, 1.4], "O44": [0.97, 8.45, 9.26], "O45": [10.6, 10.17, 0.95], "O46": [9.93, 4.34, 0.31], "O47": [9.5, 8.92, 5.66], "O48": [8.37, 2.82, 3.85], "O49": [9.68, 10.19, 8.94], "O50": [6.86, 9.66, 7.29], "O51": [3.96, 1.11, 5.29], "O52": [8.23, 4.2, 9.09], "O53": [4.55, 5.49, 1.16], "O54": [7.71, 6.32, 0.2], "O55": [0.66, 10.52, 7.33], "O56": [10.6, 7.63, -0.2], "O57": [1.55, 10.74, 10.7], "O58": [6.84, 0.37, 2.34], "O59": [4.86, 2.38, 2.39], "O60": [2.57, 0.8, 8.45], "O61": [7.72, 5.04, 2.74], "O62": [6.73, 0.17, 10.93], "O63": [2.75, 3.33, 4.2], "O64": [5.63, 3.45, 9.09], "O65": [1.21, 6.13, 2.27], "O66": [6.93, 8.95, 9.85], "O67": [3.42, 7.65, 3.67], "O68": [1.97, 0.9, 1.71], "O69": [6.42, 7.64, 3.71], "O70": [8.74, 7.32, 8.28], "O71": [9.57, 11.17, 3.2], "O72": [7.42, 9.04, 1.39], "O73": [0.33, 4.84, 4.98], "O74": [9.01, 3.77, 6.41], "O75": [10.92, 2.77, 2.84], "O76": [11.05, 2.01, 9.34], "O77": [1.33, 0.1, 4.44], "O78": [5.76, 7.34, 6.39], "O79": [4.69, 11.21, 0.14], "O80": [4.67, 8.66, 1.22], "O81": [0.08, 6.66, 7.31], "O82": [2.88, 4.98, 8.99], "O83": [5.43, 4.7, 4.19], "O84": [6.99, 3.3, 0.66], "O85": [9.53, 1.6, 0.71], "O86": [5.79, 12.0, 8.19], "O87": [5.74, 6.25, 9.14], "O88": [3.49, 2.55, 10.79], "O89": [9.59, 0.9, 5.74], "O90": [1.75, 3.68, 0.8], "O91": [9.65, 7.33, 2.91], "O92": [4.15, 9.03, 9.37], "O93": [0.89, 2.47, 6.62], "O94": [6.27, 4.3, 6.54], "O95": [0.7, 8.58, 4.52], "O96": [3.92, 10.51, 3.19], "O97": [3.43, 9.99, 6.46], "O98": [1.84, 6.4, 11.13], "O99": [6.57, 1.68, 5.75], "O100": [8.49, 1.46, 8.64], "O101": [3.35, 5.79, 6.27], "O102": [3.7, 3.16, 7.07], "O103": [-0.19, 5.17, 9.62], "O104": [8.58, 6.38, 5.56], "Pd105": [2.15, 0.8, 6.39]}}, "gap_in_hse06_ev": 2.21, "gap_in_r2scan_ev": 1.24, "levels": [{"charges": "+1/0", "above_valence_edge_in_hse06_ev": 1.98, "below_conduction_edge_in_hse06_ev": 0.24, "above_valence_edge_in_r2scan_ev": 1.4}, {"charges": "0/−1", "above_valence_edge_in_hse06_ev": 2.09, "below_conduction_edge_in_hse06_ev": 0.12, "above_valence_edge_in_r2scan_ev": 1.58}, {"charges": "−1/−2", "above_valence_edge_in_hse06_ev": 3.19, "below_conduction_edge_in_hse06_ev": -0.98, "above_valence_edge_in_r2scan_ev": 2.42, "notes_on_hse06": ["Here it lies above the conduction edge, so charge −2 is at best metastable."]}, {"charges": "−2/−3", "above_valence_edge_in_hse06_ev": 3.5, "below_conduction_edge_in_hse06_ev": -1.29, "above_valence_edge_in_r2scan_ev": 2.47, "notes_on_hse06": ["Here it lies above the conduction edge, so charge −3 is at best metastable."]}], "vertical_levels": [{"from_charge": "0", "to_charge": "+1", "above_valence_edge_in_hse06_ev": 0.5, "below_conduction_edge_in_hse06_ev": 1.71}, {"from_charge": "−1", "to_charge": "0", "above_valence_edge_in_hse06_ev": 0.89, "below_conduction_edge_in_hse06_ev": 1.32}, {"from_charge": "−2", "to_charge": "−1", "above_valence_edge_in_hse06_ev": 1.66, "below_conduction_edge_in_hse06_ev": 0.55}, {"from_charge": "−3", "to_charge": "−2", "above_valence_edge_in_hse06_ev": 2.25, "below_conduction_edge_in_hse06_ev": -0.04, "notes_on_hse06": ["Here it lies within the conduction band."]}], "u_by_charge_in_hse06_ev": {"0": 0.12, "−1": 1.1, "−2": 0.31}, "states_in_hse06": [{"charge": "+1", "unpaired_electrons": 0, "carriers": "on or beside the defect", "lowest_of_the_charges_tried_at_fermi_levels": "below 1.98 eV", "formation_energy_in_r2scan_ev": 2.39, "correction_included_in_hse06_ev": 0.12, "bonds_of_the_added_Pd": "O at 1.95, O at 2.00, O at 2.01, O at 2.02, O at 2.03, O at 2.05 Å", "unpaired_electrons_tried_in_either_method": [0, 2, 4], "starts": {"HSE06": 1, "r²SCAN": 10}, "largest_force_ev_per_angstrom": 0.019, "relaxed_positions_of_atoms_that_moved_over_0.15_angstrom": {"O51": [3.83, 1.13, 5.42], "O55": [0.78, 10.68, 7.27], "O60": [2.71, 0.7, 8.21], "O88": [3.37, 2.54, 10.69], "O93": [1.03, 2.23, 6.51], "O97": [3.32, 10.05, 6.37], "Pd105": [2.15, 0.51, 6.35]}}, {"charge": "0", "unpaired_electrons": 1, "carriers": "on or beside the defect", "lowest_of_the_charges_tried_at_fermi_levels": "above 1.98 eV and below 2.09 eV", "formation_energy_in_r2scan_ev": 3.79, "bonds_of_the_added_Pd": "O at 1.98, O at 2.04, O at 2.07, O at 2.10, O at 2.25, O at 2.41 Å", "atoms_with_most_spin": [{"atom": "Pd105", "spin": 0.63}, {"atom": "O51", "spin": 0.15, "from_the_added_atom_angstrom": 2.2, "bonds": "In at 2.09, In at 2.10, In at 2.15, Pd at 2.25 Å"}, {"atom": "O55", "spin": 0.11, "from_the_added_atom_angstrom": 2.4, "bonds": "In at 2.14, In at 2.23, In at 2.31, In at 2.40, Pd at 2.41 Å"}], "unpaired_electrons_tried_in_either_method": [1, 3], "starts": {"HSE06": 1, "r²SCAN": 13}, "largest_force_ev_per_angstrom": 0.028, "relaxed_positions_of_atoms_that_moved_over_0.15_angstrom": {"O55": [0.56, 10.41, 7.41], "O60": [2.58, 0.76, 8.24], "O88": [3.37, 2.55, 10.67], "O93": [1.01, 2.31, 6.49], "O97": [3.33, 10.08, 6.37], "Pd105": [2.12, 0.6, 6.33]}}, {"charge": "−1", "unpaired_electrons": 0, "carriers": "on or beside the defect", "lowest_of_the_charges_tried_at_fermi_levels": "above 2.09 eV", "formation_energy_in_r2scan_ev": 5.37, "correction_included_in_hse06_ev": 0.08, "bonds_of_the_added_Pd": "O at 2.00, O at 2.08, O at 2.09, O at 2.13 Å", "other_minima": [{"uncorrected_energy_over_this_in_hse06_ev": 0.26, "unpaired_electrons": 2}], "unpaired_electrons_tried_in_either_method": [0, 2], "starts": {"HSE06": 4, "r²SCAN": 16}, "largest_force_ev_per_angstrom": 0.025, "relaxed_positions_of_atoms_that_moved_over_0.15_angstrom": {"In12": [2.09, 4.05, 6.09], "In16": [10.6, 1.21, 7.56], "In20": [10.15, 8.67, 7.67], "In25": [2.24, 10.02, 8.78], "In40": [8.32, 7.73, 10.24], "In41": [5.07, 2.98, 5.41], "O49": [9.34, 9.7, 9.41], "O51": [4.36, 1.14, 5.03], "O54": [7.82, 6.39, 0.1], "O55": [0.25, 10.36, 7.67], "O59": [4.78, 2.43, 2.18], "O60": [2.45, 0.8, 8.31], "O66": [6.72, 8.93, 9.82], "O88": [3.38, 2.56, 10.67], "O92": [4.01, 9.08, 9.28], "O97": [3.32, 10.17, 6.37], "O99": [6.76, 1.67, 5.89], "O100": [8.61, 1.35, 8.6], "Pd105": [2.06, 0.67, 6.35]}}, {"charge": "−2", "unpaired_electrons": 1, "carriers": "on or beside the defect", "formation_energy_in_r2scan_ev": 7.79, "correction_included_in_hse06_ev": 0.33, "bonds_of_the_added_Pd": "O at 2.24, O at 2.31, O at 2.42, O at 2.42 Å", "atoms_with_most_spin": [{"atom": "Pd105", "spin": 0.8}], "other_minima": [{"uncorrected_energy_over_this_in_hse06_ev": 0.33, "unpaired_electrons": 3, "carriers": "some away from the defect"}], "unpaired_electrons_tried_in_either_method": [1, 3], "starts": {"HSE06": 5, "r²SCAN": 19}, "largest_force_ev_per_angstrom": 0.007, "relaxed_positions_of_atoms_that_moved_over_0.15_angstrom": {"In4": [1.76, 1.5, 10.89], "In16": [10.67, 1.24, 7.54], "In25": [2.3, 10.01, 8.66], "In40": [8.32, 7.73, 10.22], "O49": [9.36, 9.69, 9.37], "O51": [4.25, 1.11, 5.09], "O54": [7.82, 6.4, 0.09], "O55": [0.32, 10.38, 7.61], "O60": [2.43, 0.89, 8.71], "O66": [6.73, 8.94, 9.82], "O77": [1.3, 0.04, 4.28], "O89": [9.7, 1.01, 5.64], "O93": [0.76, 2.58, 6.79], "O99": [6.73, 1.66, 5.86], "O100": [8.63, 1.35, 8.56]}}, {"charge": "−3", "unpaired_electrons": 0, "carriers": "on or beside the defect", "formation_energy_in_r2scan_ev": 10.26, "correction_included_in_hse06_ev": 0.8, "bonds_of_the_added_Pd": "O at 2.05, O at 2.15, In at 2.67, In at 2.83 Å", "other_minima": [{"uncorrected_energy_over_this_in_hse06_ev": -0.01, "unpaired_electrons": 2, "carriers": "some away from the defect"}], "unpaired_electrons_tried_in_either_method": [0, 2], "starts": {"HSE06": 5, "r²SCAN": 18}, "largest_force_ev_per_angstrom": 0.012, "relaxed_positions_of_atoms_that_moved_over_0.15_angstrom": {"In4": [1.52, 1.76, 11.19], "In6": [4.04, 1.93, 8.69], "In9": [-0.08, 9.36, 11.17], "In11": [10.29, 3.06, 4.93], "In13": [7.93, 0.82, 4.34], "In16": [11.12, 1.35, 7.47], "In20": [10.11, 8.69, 7.72], "In25": [2.14, 10.03, 8.86], "In29": [9.24, 2.66, 10.26], "In32": [5.41, 8.22, 8.04], "In36": [10.86, 10.49, 5.06], "In38": [5.7, 9.55, -0.4], "In40": [8.23, 7.77, 10.23], "O42": [6.88, 10.21, 4.66], "O44": [0.83, 8.39, 9.45], "O49": [9.24, 9.67, 9.5], "O51": [4.25, 1.08, 5.14], "O55": [0.19, 10.36, 7.86], "O56": [10.54, 7.57, -0.04], "O59": [4.77, 2.38, 2.24], "O60": [2.3, 0.78, 8.2], "O66": [6.59, 8.91, 9.71], "O71": [9.65, 11.13, 3.34], "O77": [1.5, 0.1, 4.14], "O78": [5.99, 7.11, 6.39], "O86": [5.54, 11.73, 8.24], "O87": [5.58, 6.29, 9.1], "O88": [3.33, 2.55, 10.58], "O89": [9.8, 1.1, 5.73], "O92": [3.89, 9.04, 9.26], "O93": [0.64, 3.0, 6.96], "O97": [4.18, 9.3, 6.19], "O99": [6.74, 1.61, 5.91], "Pd105": [1.98, 0.44, 6.1]}}]}